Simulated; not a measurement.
{"formula": "CuNpSe2", "space_group": "P2_1/c", "property": "band gap", "method": {"name": "HSE06, without phonons or spin–orbit coupling", "program": "dft", "known_error": "We have no test on such magnets, and in our tests on four magnetic dioxides of actinides HSE06 missed the measured gap by 0.3 eV on average."}, "notes": ["Spin–orbit coupling, which is left out, splits a partly filled f shell, and may change this gap markedly.", "Coordinates of k are in the reciprocal axes of the conventional cell.", "The remaining notes are on the crystal's structure and ground state.", "A partly filled 5f shell has several states in r²SCAN, and a calculation can end in one that is up to 0.1 eV per atom above the lowest, with another gap and another ranking of the magnetic orders.", "The ground state's moments on neptunium are the spins alone, without the orbital moments that spin–orbit coupling brings. The real moments on neptunium, and their order, may be quite different, or they may vanish.", "r²SCAN puts the filled 5f levels of neptunium too high and the empty ones too low, so the real gap may be much wider than r²SCAN's.", "r²SCAN can choose the wrong magnetic order, or give one to a crystal that really has none."], "caution": "The crystal's structure or ground state is in some doubt; see the notes after the results.", "values": {"band_gap_eV": 1.28, "gap_type": "direct", "valence_top_at": "Γ", "conduction_bottom_at": "Γ", "least_direct_gap_eV": 1.28, "band_gap_with_spin_orbit_eV": null}, "structure": {"cell": {"a": 6.723, "b": 7.452, "c": 7.168, "beta": 97.39}, "sites": [["Cu", "4e", 0.0712, 0.1556, 0.0474], ["Np", "4e", 0.3065, 0.5508, 0.1942], ["Se", "4e", 0.0935, 0.6139, 0.7812], ["Se", "4e", 0.4169, 0.2229, 1.0016]], "relaxed_in": "r²SCAN", "starting_structure": "a measured one from the Crystallography Open Database"}, "ground_state": {"method": "r²SCAN", "program": "dft", "energy_above_hull_meV_per_atom": 0, "band_gap_eV": 0.63, "band_gap_with_spin_orbit_eV": 0.46, "magnetic_order": "ferromagnetic"}, "notes_on_the_results": {"notes": ["Both edges belong to the majority spin.", "The valence bands are as high at a point near k = (0, 0.25, 0), to within 0.01 eV.", "HSE06 with spin–orbit coupling isn't set up here for magnets. The change that the coupling makes in r²SCAN would leave a gap of 1.11 eV, but what it does to this partly filled shell there needn't hold in HSE06.", "The remaining notes are on the crystal's structure and ground state.", "The ground state's band edges weren't searched for again with spin–orbit coupling, so its gap with that may be too wide."]}, "run_times": {"this_property": ["HSE06 single point with band energies, 2 runs (16 atoms, 3×3×3 k-mesh, bands at 8 k-points, spin-polarised): 44 to 92 min each on 16 vCPUs (AMD EPYC).", "PBEsol+U single point, 2 runs (16 atoms, 8 k-points, spin-polarised): 24 s to 8.3 min each on 4 vCPUs (Intel Xeon 6975P-C).", "PBEsol+U search for the lowest filling of the orbitals (16 atoms, 8 k-points, spin-polarised, light settings): 6.2 min on 4 vCPUs (Intel Xeon 6975P-C).", "HSE06 single point with band energies, with its SCF unconverged (16 atoms, 3×3×3 k-mesh, bands at 8 k-points, spin-polarised): 4.5 min on 16 vCPUs (AMD EPYC).", "Together these used 38 vCPU-hours."]}}